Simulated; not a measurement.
{"property": "binding energies and charge levels of a defect pair", "host": "wurtzite BeO", "formula": "BeO", "space_group": "P6_3mc", "defect": "F on a site of O next to a vacancy of Be", "symbol": "F_O–v_Be", "method": "The defects' values and the gaps are calculated by DFT, and not measured. The main ones are the hybrid HSE06's, with PBE0's and r²SCAN's beside them where those were obtained. The program is the DFT code, a plane-wave PAW code, at 420 eV, with one mean-value k-point in each supercell. In every functional the cell is held at r²SCAN's lattice, and the host's sites and the distances between them are r²SCAN's. At each charge r²SCAN relaxed many starts in the small cell (sites, bonds made or broken, spins and random moves), and the best of those in the main cell. HSE06 then relaxed the best few at the charges that might be stable, with further starts where a carrier might settle on one atom. PBE0, whose gap is wider, relaxed HSE06's lowest states again. Charged cells have Kumagai and Oba's correction (Phys. Rev. B 89, 195205), by our own code, with the static permittivity. Band edges are the perfect crystal's in the same functional, a hybrid's from a coarse mesh plus r²SCAN's change to a fine one, and they aren't shifted to the measured gap. As a check of the size, r²SCAN's lowest structures were relaxed again in the large cell. There is no spin–orbit coupling, dispersion term or vibrational energy. Each run's spin is collinear and fixed. Open shells with no net spin were tried only on dangling bonds in a covalent crystal, or where some moments had turned over by themselves. Holes on separate anions were mostly tried only with parallel spins, so their net spin is undecided.", "known_error": "Against 60 measured levels of pairs, most of them in Si and none a deep one in an oxide, this method's HSE06 missed by 0.09 eV on average and by at most 0.42, so close levels or spins may be in the wrong order, and 14 of the 60 came out metastable or at or beyond a band's edge. Against 18 measured binding energies HSE06 missed by 0.21 eV on average and by at most 0.74, nearly always binding too strongly. Other functionals' values weren't checked against measurements. Levels in wide-gap oxides and nitrides are probably less sure, since they move with the share of exact exchange. The large cell moved about 95% of r²SCAN's levels and bindings by 0.09 eV or less, though it tends to move a layered host's further. Searching 61 defects again, with three times the random moves, found a lower state in HSE06 for 5 of them, by 0.2 to 0.5 eV, and at 7 of 183 stable charges.", "definitions": "The two parts are nearest neighbours of their kinds of site, and an interstitial lies beside its partner or on an atom beside it. A binding energy is the separate parts' energy less the pair's, so it's positive where they attract. At a fixed charge the parts share it in the cheapest way that their counted states allow, which may leave a hole (h⁺) or an electron (e⁻) to the crystal. At a given Fermi level each has its own stable charge, and electrons come and go at that level. A neutral defect is the lowest of its neutral state and its charged ones with their carriers given to the crystal, at the band's edge or self-trapped. Each charge has the lowest sites, shape and spin that were found for it, so a level may join states on unlike sites. Levels are thermodynamic. Stable charges, structures and unlabelled values are HSE06's. A level at or just beyond an edge is of a localised state, and may lie inside the real gap, above all where HSE06's is too narrow. Another functional's values are for the same charges, from its own valence band, and may lie outside its own gap. They're left out where no such state was obtained in it, or its lowest isn't counted. A state isn't counted if a carrier has over 30% of its weight spread on the far half of the atoms, so shallow, hydrogen-like levels are missing, and such a donor or acceptor shows as charged across the gap. Nor is one in which the host breaks down at an extreme charge, by joining its anions with more holes than the parts bring or by further atoms leaving their sites, though most that have a milder charge's shape do count, as do most pairs with v_O at +2. Such states weren't searched in full. A state's energy is its cell's less the perfect cell's, with its electrons exchanged at the valence band's top and no reservoir for its atoms. Its nearest atoms are in Å from its middle. An atom's moment is the spin in its share of the cell, which can be a neighbour's dangling bond's. A small v is a vacancy.", "notes_with_values_in_HSE06_unless_they_name_another_method": ["Some of these results are doubtful; see the notes after them."], "band_gap_eV": {"HSE06": 9.58, "PBE0": 10.33, "r2SCAN": 8.55}, "binding_energies": {"at_fixed_charge": [{"reaction": "F_O(+1) + v_Be(+1) → F_O–v_Be(+2)", "binding_eV": {"HSE06": 0.25, "PBE0": 0.27, "r2SCAN": 0.07, "r2SCAN_in_the_large_cell": 0.08}}, {"reaction": "F_O(+1) + v_Be(0) → F_O–v_Be(+1)", "binding_eV": {"HSE06": 1.23, "PBE0": 1.22, "r2SCAN": 1.23, "r2SCAN_in_the_large_cell": 1.22}}, {"reaction": "F_O(+1) + v_Be(-1) → F_O–v_Be(0)", "binding_eV": {"HSE06": 1.84, "PBE0": 1.83, "r2SCAN": 1.83, "r2SCAN_in_the_large_cell": 1.82}}, {"reaction": "F_O(+1) + v_Be(-2) → F_O–v_Be(-1)", "binding_eV": {"HSE06": 2.44, "PBE0": 2.44, "r2SCAN": 2.45, "r2SCAN_in_the_large_cell": 2.43}}, {"reaction": "F_O(-1) + v_Be(-2) → F_O–v_Be(-3)", "binding_eV": {"HSE06": -0.19, "PBE0": -0.19, "r2SCAN": -0.15, "r2SCAN_in_the_large_cell": -0.18}}], "by_fermi_level_in_HSE06": [{"fermi_level": "the valence band's top", "reaction": "F_O(+1) + v_Be(+1) → F_O–v_Be(+2)", "binding_eV": {"HSE06": 0.25}}, {"fermi_level": "mid-gap", "reaction": "F_O(+1) + v_Be(-2) → F_O–v_Be(-1)", "binding_eV": {"HSE06": 2.44}}, {"fermi_level": "the conduction band's bottom", "reaction": "F_O(-3) + v_Be(-2) → F_O–v_Be(-3) + 2 e⁻", "binding_eV": {"HSE06": -1.53}}], "between_neutral_defects_in_HSE06": {"binding_eV": {"HSE06": 8.29}, "with_their_carriers_in_the_crystal": []}, "further_apart_in_r2SCAN": {"charge": -1, "about": "Some pairings beyond nearest neighbours, on the nearest pair's kinds of site, each relaxed once at its spin, with no search. A negative energy means that it's bound more strongly.", "pairings": [{"sites_apart_Å": 2.72, "energy_above_the_nearest_pair_eV": {"r2SCAN": 1.05}}, {"sites_apart_Å": 3.15, "energy_above_the_nearest_pair_eV": {"r2SCAN": 1.23}}, {"sites_apart_Å": 3.16, "energy_above_the_nearest_pair_eV": {"r2SCAN": 1.25}}, {"sites_apart_Å": 3.83, "energy_above_the_nearest_pair_eV": {"r2SCAN": 1.23}}]}}, "stable_charges_in_HSE06": [2, 1, 0, -1, -3], "charge_transition_levels": [{"transition": "(+2/+1)", "above_valence_band_eV": {"HSE06": 0.22, "PBE0": 0.62, "r2SCAN": -0.69, "r2SCAN_in_the_large_cell": -0.68}, "below_conduction_band_in_HSE06_eV": 9.36}, {"transition": "(+1/0)", "above_valence_band_eV": {"HSE06": 1.16, "PBE0": 1.54, "r2SCAN": 0.51, "r2SCAN_in_the_large_cell": 0.51}, "below_conduction_band_in_HSE06_eV": 8.41}, {"transition": "(0/-1)", "above_valence_band_eV": {"HSE06": 1.78, "PBE0": 2.17, "r2SCAN": 1.23, "r2SCAN_in_the_large_cell": 1.24}, "below_conduction_band_in_HSE06_eV": 7.79}, {"transition": "(-1/-3)", "above_valence_band_eV": {"HSE06": 9.12, "PBE0": 9.51, "r2SCAN": 8.37, "r2SCAN_in_the_large_cell": 8.38}, "below_conduction_band_in_HSE06_eV": 0.45}], "levels_of_metastable_charges_between": [{"transition": "(-2/-3)", "above_valence_band_eV": {"HSE06": 8.37, "r2SCAN": 7.68}, "below_conduction_band_in_HSE06_eV": 1.21}], "parts_alone": {"F_O": {"stable_charges_in_HSE06": [1, -1, -3], "charge_transition_levels": [{"transition": "(+1/-1)", "above_valence_band_eV": {"HSE06": 7.81, "PBE0": 8.19, "r2SCAN": 7.08, "r2SCAN_in_the_large_cell": 7.07}, "below_conduction_band_in_HSE06_eV": 1.77}, {"transition": "(-1/-3)", "above_valence_band_eV": {"HSE06": 8.91, "PBE0": 9.3, "r2SCAN": 8.18, "r2SCAN_in_the_large_cell": 8.2}, "below_conduction_band_in_HSE06_eV": 0.67}], "levels_of_metastable_charges_between": [{"transition": "(+1/0)", "above_valence_band_eV": {"HSE06": 8.22, "PBE0": 8.62, "r2SCAN": 7.44, "r2SCAN_in_the_large_cell": 7.44}, "below_conduction_band_in_HSE06_eV": 1.35}, {"transition": "(0/-1)", "above_valence_band_eV": {"HSE06": 7.39, "PBE0": 7.77, "r2SCAN": 6.71, "r2SCAN_in_the_large_cell": 6.7}, "below_conduction_band_in_HSE06_eV": 2.19}, {"transition": "(-1/-2)", "above_valence_band_eV": {"HSE06": 9.42, "PBE0": 9.81, "r2SCAN": 8.6, "r2SCAN_in_the_large_cell": 8.58}, "below_conduction_band_in_HSE06_eV": 0.15}, {"transition": "(-2/-3)", "above_valence_band_eV": {"HSE06": 8.4, "PBE0": 8.79, "r2SCAN": 7.77, "r2SCAN_in_the_large_cell": 7.83}, "below_conduction_band_in_HSE06_eV": 1.18}]}, "v_Be": {"stable_charges_in_HSE06": [1, 0, -1, -2], "charge_transition_levels": [{"transition": "(+1/0)", "above_valence_band_eV": {"HSE06": 1.19, "PBE0": 1.57, "r2SCAN": 0.47, "r2SCAN_in_the_large_cell": 0.46}, "below_conduction_band_in_HSE06_eV": 8.38}, {"transition": "(0/-1)", "above_valence_band_eV": {"HSE06": 1.77, "PBE0": 2.15, "r2SCAN": 1.11, "r2SCAN_in_the_large_cell": 1.11}, "below_conduction_band_in_HSE06_eV": 7.8}, {"transition": "(-1/-2)", "above_valence_band_eV": {"HSE06": 2.38, "PBE0": 2.77, "r2SCAN": 1.85, "r2SCAN_in_the_large_cell": 1.85}, "below_conduction_band_in_HSE06_eV": 7.19}]}}, "states": [{"method": "HSE06", "charge": 3, "stable_for_fermi_levels_eV": null, "net_spin_μB": 0, "structure": "One F lies on a 4-fold site of O, with 3 Be at 1.70 to 1.72 Å. A 4-fold site of Be is empty, 1.79 Å from the F.", "energy_eV": {"HSE06": -139.379}, "of_which_Kumagai_Oba_correction_eV": 1.579}, {"method": "HSE06", "charge": 2, "stable_for_fermi_levels_eV": [0.0, 0.22], "net_spin_μB": 1, "structure": "One F lies on a 4-fold site of O, with 3 Be at 1.71 to 1.75 Å. A 4-fold site of Be is empty, 1.75 Å from the F. Its largest moments, in μB, are -0.84 on O, 0.84 on O and 0.83 on O. With opposed moments it may be a broken-symmetry stand-in, in which case the true spin state and the gaps to other spins may differ.", "energy_eV": {"HSE06": -142.494}, "of_which_Kumagai_Oba_correction_eV": 0.823, "nearest_atoms": ["F 0.00 0.83 -0.28", "Be 1.43 1.57 0.31", "Be -1.43 1.57 0.31", "Be 0.00 0.74 -2.03", "O -1.54 -1.73 -0.32", "O 1.54 -1.73 -0.32", "O 0.00 -0.83 2.17"], "next_state_found": {"method": "HSE06", "higher_by_eV": {"HSE06": 0.02}, "net_spin_μB": 3, "structure": "One F lies on a 4-fold site of O, with 3 Be at 1.72 to 1.75 Å. A 4-fold site of Be is empty, 1.75 Å from the F. Its largest moments, in μB, are 0.85 on O, 0.85 on O and 0.83 on O."}}, {"method": "HSE06", "charge": 1, "stable_for_fermi_levels_eV": [0.22, 1.16], "net_spin_μB": 2, "structure": "One F lies on a 4-fold site of O, with 3 Be at 1.70 to 1.71 Å. A 4-fold site of Be is empty, 1.81 Å from the F. Its largest moments, in μB, are 0.74 on O, 0.74 on O and 0.29 on O.", "energy_eV": {"HSE06": -142.276}, "of_which_Kumagai_Oba_correction_eV": 0.175, "nearest_atoms": ["F 0.00 0.85 -0.30", "Be 1.43 1.54 0.33", "Be -1.43 1.54 0.33", "Be 0.00 0.72 -2.00", "O 0.00 -0.88 2.02", "O 1.49 -1.73 -0.28", "O -1.49 -1.73 -0.28"], "next_state_found": {"method": "HSE06", "higher_by_eV": {"HSE06": 0.06}, "net_spin_μB": 0, "structure": "One F lies on a 4-fold site of O, with 3 Be at 1.70 to 1.71 Å. A 4-fold site of Be is empty, 1.80 Å from the F. Its largest moments, in μB, are -0.82 on O and 0.82 on O. With opposed moments it may be a broken-symmetry stand-in, in which case the true spin state and the gaps to other spins may differ."}}, {"method": "HSE06", "charge": 0, "stable_for_fermi_levels_eV": [1.16, 1.78], "net_spin_μB": 1, "structure": "One F lies on a 4-fold site of O, with 3 Be at 1.68 to 1.71 Å. A 4-fold site of Be is empty, 1.81 Å from the F. Its largest moments, in μB, are 0.80 on O.", "energy_eV": {"HSE06": -141.114}, "of_which_Kumagai_Oba_correction_eV": 0, "nearest_atoms": ["F -0.74 -0.42 -0.30", "Be -2.03 0.46 0.34", "Be -0.60 -2.00 0.33", "Be -0.60 -0.36 -2.00", "O 2.20 -0.41 -0.29", "O 0.73 0.44 2.08", "O 0.75 2.17 -0.29"], "next_state_found": {"method": "HSE06", "higher_by_eV": {"HSE06": 0.07}, "net_spin_μB": 1, "structure": "One F lies on a 4-fold site of O, with 3 Be at 1.68 to 1.71 Å. A 4-fold site of Be is empty, 1.80 Å from the F. Its largest moments, in μB, are 0.80 on O."}}, {"method": "HSE06", "charge": -1, "stable_for_fermi_levels_eV": [1.78, 9.12], "net_spin_μB": 0, "structure": "One F lies on a 4-fold site of O, with 3 Be at 1.68 to 1.70 Å. A 4-fold site of Be is empty, 1.82 Å from the F.", "energy_eV": {"HSE06": -139.331}, "of_which_Kumagai_Oba_correction_eV": 0.304, "nearest_atoms": ["F -0.75 -0.43 -0.30", "Be -2.01 0.48 0.33", "Be -0.59 -1.98 0.33", "Be -0.59 -0.34 -1.99", "O 2.23 -0.44 -0.29", "O 0.74 2.15 -0.29", "O 0.74 0.42 2.12"], "next_state_found": {"method": "HSE06", "higher_by_eV": {"HSE06": 0.07}, "net_spin_μB": 0, "structure": "One F lies on a 4-fold site of O, with 3 Be at 1.68 to 1.69 Å. A 4-fold site of Be is empty, 1.80 Å from the F."}}, {"method": "HSE06", "charge": -2, "stable_for_fermi_levels_eV": null, "net_spin_μB": 1, "structure": "One F lies 0.47 Å from a 4-fold site of O, with 2 Be at 1.52 to 1.63 Å. A 4-fold site of Be is empty, 1.59 Å from the F. Its largest moments, in μB, are 0.34 on Be, 0.20 on Be and 0.11 on F.", "energy_eV": {"HSE06": -129.457}, "of_which_Kumagai_Oba_correction_eV": 1.087}, {"method": "HSE06", "charge": -3, "stable_for_fermi_levels_eV": [9.12, 9.58], "net_spin_μB": 0, "structure": "One F lies 0.94 Å from a 4-fold site of O, with 2 Be at 1.62 Å. A 4-fold site of Be is empty, 1.13 Å from the F. Of the host's other atoms, these have drawn together: Be–Be from 2.68 to 2.18 Å, Be–Be from 2.68 to 2.06 Å and Be–Be from 2.68 to 2.18 Å. Of the host's other atoms, these have drawn apart: Be–O from 1.65 to 2.46 Å.", "energy_eV": {"HSE06": -121.087}, "of_which_Kumagai_Oba_correction_eV": 2.253, "nearest_atoms": ["F 0.00 0.31 0.47", "Be 1.19 0.36 1.57", "Be -1.19 0.36 1.57", "O 0.00 -2.03 -1.06", "O -1.62 0.61 -1.16", "O 1.62 0.61 -1.16", "Be 0.00 -0.37 3.25"], "next_state_found": {"method": "HSE06", "higher_by_eV": {"HSE06": 0.28}, "net_spin_μB": 0, "structure": "One F lies 0.81 Å from a 4-fold site of O, with 2 Be at 1.49 to 1.57 Å. A 4-fold site of Be is empty, 1.69 Å from the F. Of the host's other atoms, these have drawn together: Be–Be from 2.69 to 2.16 Å, Be–Be from 2.68 to 2.07 Å and Be–Be from 2.68 to 2.00 Å. Of the host's other atoms, these have drawn apart: O–Be from 1.64 to 2.33 Å and Be–O from 1.65 to 2.41 Å."}}, {"method": "HSE06", "charge": -4, "stable_for_fermi_levels_eV": null, "net_spin_μB": 1, "structure": "One F lies 0.93 Å from a 4-fold site of Be, with 2 Be at 1.58 Å. A 4-fold site of O is empty, 1.04 Å from the F. Of the host's other atoms, these have drawn together: Be–Be from 2.69 to 2.07 Å, Be–Be from 2.68 to 2.16 Å, Be–Be from 2.69 to 2.17 Å, Be–Be from 2.68 to 2.13 Å and Be–Be from 2.68 to 1.98 Å. Of the host's other atoms, these have drawn apart: Be–O from 1.65 to 2.16 Å and Be–O from 1.65 to 2.57 Å. Its largest moments, in μB, are 0.27 on Be, 0.15 on Be and 0.14 on Be.", "energy_eV": {"HSE06": -110.749}, "of_which_Kumagai_Oba_correction_eV": 3.906}, {"method": "HSE06", "charge": -5, "stable_for_fermi_levels_eV": null, "net_spin_μB": 0, "structure": "One F lies 0.99 Å from a 4-fold site of O, with 2 Be at 1.54 to 1.55 Å. A 4-fold site of Be is empty, 1.60 Å from the F. Of the host's other atoms, these have drawn together: Be–Be from 2.69 to 2.18 Å, Be–Be from 2.69 to 2.06 Å, Be–Be from 2.68 to 1.96 Å, Be–Be from 2.69 to 1.96 Å and Be–Be from 2.68 to 2.07 Å, and 4 more pairs. Of the host's other atoms, these have drawn apart: O–Be from 1.64 to 2.72 Å, O–Be from 1.64 to 2.47 Å, Be–O from 1.65 to 2.48 Å and Be–O from 1.65 to 2.63 Å.", "energy_eV": {"HSE06": -101.333}, "of_which_Kumagai_Oba_correction_eV": 5.913}], "search": {"charges_tried": [-5, -4, -3, -2, -1, 0, 1, 2, 3], "r2SCAN_relaxations_in_the_small_cell": 454, "r2SCAN_relaxations_in_the_main_cell": 57, "HSE06_relaxations": 34}, "host_crystal": {"lattice": "relaxed in r²SCAN", "primitive_cell_Å": ["2.6903 0.0000 0.0000", "-1.3452 2.3299 0.0000", "0.0000 0.0000 4.3696"], "atoms_Å": ["Be 0.0000 1.5532 0.0005", "Be 1.3452 0.7766 2.1854", "O 0.0000 1.5532 1.6512", "O 1.3452 0.7766 3.8360"], "static_permittivity_in_r2SCAN_xx_yy_zz": [6.7, 6.7, 7.5], "supercells": {"small": {"atoms": 104, "nearest_image_Å": 9.7}, "main": {"atoms": 224, "nearest_image_Å": 12.5, "matrix": [[-3, -5, 1], [-5, -3, -1], [4, 1, -2]], "k_point": [0.105, -0.188, -0.333]}, "large": {"atoms": 456, "nearest_image_Å": 16}}}, "notes_on_the_results": {"notes_with_values_in_HSE06_unless_they_name_another_method": ["F_O–v_Be(+2) has another spin within 0.1 eV, so its spin is undecided.", "F_O–v_Be(+1) has another spin within 0.1 eV, so its spin is undecided.", "F_O(-3) has more electrons than such parts usually hold, near the conduction band, so some may be the host's own.", "As the cell gives it, F_O would also take the charge -5 within 0.3 eV of the conduction band. That isn't counted, as those electrons may be the host's own, and so may those of any level as near to that band."]}, "run_times": ["search of many r²SCAN relaxations, four at a time, in the small cell, 14 runs (103 to 104 atoms): 429 to 1,683 s each on 16 vCPUs (AMD EPYC).", "r²SCAN relaxation, in the main cell, 62 runs: 31 to 405 s each on 8 vCPUs (AMD EPYC).", "HSE06 band edges, in the primitive cell (4 atoms): 8 s on 32 vCPUs (AMD EPYC).", "r²SCAN band edges, in the primitive cell, 2 runs (4 atoms): 6 to 8 s each on 32 vCPUs (AMD EPYC).", "HSE06 relaxation, in the main cell, 34 runs: 5 to 19 s each on one H100.", "HSE06 relaxation, in the main cell: 103 s on 16 vCPUs (AMD EPYC).", "r²SCAN relaxation, in the large cell, 6 runs: 4 to 10 s each on one H100.", "PBE0 relaxation, in the main cell, 6 runs: 5 to 8 s each on one H100.", "PBE0 band edges, in the primitive cell (4 atoms): 6 s on 32 vCPUs (AMD EPYC)."]}